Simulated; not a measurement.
{"formula": "MnGaMoO6", "space_group": "P4_2nm", "property": "band gap", "method": {"name": "HSE06, without phonons or spin–orbit coupling", "program": "dft", "known_error": "In our tests on 44 magnetic insulators of 3d metals, HSE06 missed the measured gap, mostly an edge of absorption, by 0.7 eV on average, and was usually too wide."}, "notes": ["HSE06's band edges were sought on its k-mesh, at points where the ground state's bands lie at or near their edges, and where its own levels pointed to a narrower gap. So a place that symmetry doesn't fix is usually taken from those bands, and is only rough.", "An atomic sphere holds only a third to three quarters of a 4d or 5d ion's spin.", "Coordinates of k are in the reciprocal axes of the conventional cell.", "The remaining notes are on the crystal's structure and ground state.", "The gap in r²SCAN+U may be too narrow, but a U on Mo or W can also open a gap in a crystal that is really a metal.", "r²SCAN+U can choose the wrong magnetic order, or give one to a crystal that really has none."], "caution": "Some of these results are doubtful; see the notes after them.", "structure": {"cell": {"a": 4.508, "c": 8.978}, "sites": [["Mn", "2a", 0, 0, 0], ["Ga", "2a", 0, 0, 0.334], ["Mo", "2a", 0, 0, 0.6672], ["O", "4c", 0.1918, 0.1918, 0.8383], ["O", "4c", 0.1959, 0.1959, 0.1632], ["O", "4c", 0.2002, 0.2002, 0.4995]], "relaxed_in": "r²SCAN+U (U = 1.7 eV on Mn and 2.7 eV on Mo)", "starting_structure": "a calculated one from the Alexandria database"}, "values": {"band_gap_eV": 1.24, "gap_type": "direct", "valence_top_at": "near k = (0.5, 0.32, 0.5)", "conduction_bottom_at": "near k = (0.5, 0.32, 0.5)", "least_direct_gap_eV": 1.24, "sizes_of_the_largest_moments_within_atomic_spheres_μB": {"Mn": 2.76, "Mo": 0.52}}, "ground_state": {"method": "r²SCAN+U", "program": "dft", "energy_above_hull_meV_per_atom": 39, "band_gap_eV": 0.98, "magnetic_order": "ferromagnetic"}, "notes_on_the_results": {"notes": ["Both edges belong to the majority spin.", "HSE06 can hold up moments and open a false gap in a compound of a 4d or 5d metal that is really a metal, as many ruthenates and molybdates are.", "The remaining notes are on the crystal's structure and ground state.", "The gap depends on the magnetic order: on the k-points of the final runs in r²SCAN+U, an order with opposed spins at +1.6 meV per Mn or Mo atom has a gap about 0.5 eV wider than the given order's."]}, "run_times": {"this_property": ["HSE06 single point with band energies, 2 runs (18 atoms, 75 k-points, bands at 9 k-points, spin-polarised): 71 to 84 s each on 16 vCPUs (AMD EPYC).", "PBEsol+U single point, 2 runs (18 atoms, 18 k-points, spin-polarised): 9 to 12 s each on 4 vCPUs (AMD EPYC).", "PBEsol+U search for the lowest filling of the orbitals (18 atoms, 18 k-points, spin-polarised, light settings): 40 s on 4 vCPUs (AMD EPYC).", "Together these used 45 vCPU-minutes."]}}